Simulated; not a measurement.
{"formula": "Mg2TiRh4Sn", "space_group": "P4/mmm", "property": "Mössbauer parameters", "of": {"nucleus": "119Sn"}, "method": {"name": "r²SCAN", "program": "dft", "known_error": "In our tests its isomer shifts missed 27 measured ones by 0.12 mm/s on average, and its splittings were typically a quarter off, and too large for tin(II)."}, "notes": ["The parameters are for atoms at rest. Velocities are for the γ ray of 23.87 keV. The splitting has the sign of eQVzz, for the excited level's tabulated quadrupole moment Q of −132 mb (Stone, IAEA, INDC(NDS)-0833, 2021).", "The isomer shift is against CaSnO₃ or SnO₂, from the density at the nucleus by a straight line that is fitted to the measured shifts of 27 sites. How well it ranks similar crystals hasn't been tested.", "Spin–orbit coupling is left out, which can move the gradients at and beside Sn. In our tests it moved some heavy elements' by next to nothing, and Bi's in Bi₂Se₃ by over half."], "values": {"sites": {"Sn": {"isomer_shift_mm_per_s": 1.25, "quadrupole_splitting_mm_per_s": -0.01, "Vzz_1e21_V_per_m2": 0.133, "asymmetry": 0, "Vzz_axis": "along c"}}}, "structure": {"cell": {"a": 4.359, "c": 6.314}, "sites": [["Mg", "1a", 0, 0, 0], ["Mg", "1d", 0.5, 0.5, 0.5], ["Ti", "1b", 0, 0, 0.5], ["Rh", "4i", 0, 0.5, 0.2571], ["Sn", "1c", 0.5, 0.5, 0]], "relaxed_in": "r²SCAN", "starting_structure": "a calculated one from the Open Quantum Materials Database"}, "ground_state": {"method": "r²SCAN", "program": "dft", "energy_above_hull_meV_per_atom": 3, "magnetic_order": "none"}, "notes_on_the_results": {"notes": ["By Löwdin's projections, Sn's valence shell holds 1.36 s and 3.12 p electrons, of which the p orbital along the axis of Vzz holds 1.02 electrons, and the two across it 1.05 each on average. These counts move charge from anions to cations, so they compare only between sites with like neighbours, and to about 0.03 electron. In our tests an imbalance of under 0.2 electron followed the gradient poorly. In a few test crystals an s electron was worth about +3.6 mm/s of shift, and a p electron −0.4."]}, "run_times": {"this_property": ["r²SCAN single point with electric field gradients (8 atoms, 3,042 k-points): 10 s on 16 vCPUs (AMD EPYC).", "r²SCAN single point with electric field gradients (8 atoms, 1,536 k-points): 26 s on 4 vCPUs (AMD EPYC).", "r²SCAN single point (8 atoms, 720 k-points): 20 s on 4 vCPUs (AMD EPYC).", "Together these used 5.7 vCPU-minutes."]}}